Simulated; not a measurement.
{"property": "hyperfine couplings of a paramagnetic defect, as ESR and ENDOR would see them", "host": "monoclinic ZrO₂", "formula": "ZrO2", "defect": "Nb on a site of Zr next to Sc on a site of Zr", "symbol": "Nb_Zr–Sc_Zr", "charge": 1, "spin_S": "1/2", "method": "Every coupling is calculated by DFT, and not measured, in the plane-wave PAW program VASP 6.6.1 (a patched build), with the tensors as in Szász, Hornos, Marsman and Gali (Phys. Rev. B 88, 075202). Each is under its method's name: the screened hybrid HSE06; DD-PBE0, an unscreened hybrid with a share of 1/ε∞ = 0.206 of exact exchange (with ε∞ from r²SCAN in our DFT code); the meta-GGA r²SCAN; or the GGA PBEsol. With less exact exchange a trapped carrier tends to spread further. The cell has 144 sites, on r²SCAN's lattice from our DFT code, with the Γ point alone, a cutoff of 400 eV and the PAW files Nb_sv, O, Sc_sv and Zr_sv_GW. The starting structure and the spin came from an earlier search over sites, shapes and spins, in r²SCAN and HSE06 in our DFT code. HSE06 relaxed it at that spin, aiming at forces under 0.05 eV/Å. Each method was then made self-consistent at that one structure and spin, from HSE06's orbitals. The contact term includes VASP's perturbative term for the core's polarisation at Nb, O and Sc, which VASP finds with a GGA's potential in every method. It leaves out the frozen core's polarisation at Zr. The calculation is scalar-relativistic, with no spin–orbit coupling, and so has no g shift and no orbital term. It has no vibrations either. Nuclear spins, moments and abundances are from EasySpin's table, after Stone (IAEA INDC(NDS)-0658 and 0650).", "lab_check": "For nuclei other than transition-metal guests' own, the method passed its check against 73 measured couplings of 45 centres: HSE06's median error in a coupling's size was 7%, with 65 within 30%. DD-PBE0's was 7%, r²SCAN's 10% and PBEsol's 19%. HSE06's median error in 16 measured quadrupole couplings' sizes was 8%, and 58 of 71 centres had the point group of their source's model. Signs weren't checked, and many of the measured values were read from abstracts or from others' tables. Another 8 measured centres have no finished calculation.", "known_error": "In tests in HSE06 on a few centres, the largest coupling of the atom with the most spin changed by up to 7% in a cell twice as large (5 centres, in SiC, AlN, Si₃N₄ and HfO₂), by up to 3% with a higher cutoff and finer grids (9 centres), and by under 1% when relaxed further (10). In the first two of those tests, weaker couplings changed by up to 11% and 6%. All of those were at the Γ point. For five more centres in smaller cells of InGaZnO₄, In₂O₃ and ZnO, three of them at a mean-value point, the higher cutoff and finer grids changed none by over 4%. In narrower gaps the spin reaches further, and the errors are larger: for Se⁺ in Si, in PBEsol, 512 sites on a mesh changed the nearest Si's coupling by about 20%, and a weaker one by over a factor of two. Each PAW file was tested on a few small radicals or free ions, against all-electron X2C in PySCF in the same functional, with the coupling's operator by our own code. Each isotope below has VASP's error in a for the worst test with s-like spin, and for the worst with pure p or d spin, whose a comes from polarisation alone, where there was such a test. Those errors are percentages of the all-electron HSE06 value, and a positive one lies on the side away from zero. With p or d spin, much of r²SCAN's and PBEsol's difference from HSE06 in a is this error in the core's treatment, so b and the atoms' spins compare the functionals more fairly. The field gradients weren't tested in that way. Quadrupole couplings of B, Zn, Ga, Ge and In may be somewhat off. Searching 61 defects again, with three times the random moves, found a lower state at 7 of their 183 stable charges (4%).", "definitions": "Couplings are for H = S·A·I, with the state's whole spin S, and include the sign of the isotope's magnetic moment. The isotropic part a is the contact term. The axial part b is half of the dipolar principal value of largest size, so an axial tensor has a + 2b along its axis and a − b across it. At g = 2, 28.0 MHz splits a line by 1 mT. Vzz is the electric field gradient's principal value of largest size, and η is |Vxx − Vyy|/|Vzz|. In the methods other than HSE06, b and Vzz are from the principal values whose axes lie nearest to HSE06's. An atom's spin is the net spin, in electrons, of all the space that is nearer to it than to any other atom, so a vacancy's is shared among its neighbours. The parts by angular momentum are those within its PAW sphere, which misses much of a diffuse orbital and can take in some of a neighbour's. Places are in Å from the defect's middle. They and the axes are in the Cartesian frame of the primitive cell below. A small v is a vacancy.", "notes": ["The search met a lower state, at this charge or another, in which the host had rearranged further or another defect had formed. That state wasn't taken as a start.", "A small a of Zr is rough, and wasn't used in finding the point group. The couplings were calculated with VASP's fine grid doubled. "], "structure_in_HSE06": {"in_words": "One Sc lies on a 7-fold site of Zr, with 7 O at 2.12 to 2.31 Å. One Nb lies on a 7-fold site of Zr, with 7 O at 1.87 to 2.32 Å. Those two atoms are 3.88 Å apart.", "atoms_as_element_x_y_z_spin": ["Sc -1.48 1.23 0.23 -0.01", "Nb 1.48 -1.23 -0.23 0.00", "O 0.37 0.11 0.45 0.01", "O -0.09 -2.37 -0.52 0.00", "O 2.16 -2.67 1.07 0.00", "O 0.79 -0.64 -2.08 0.00", "O 3.01 -0.19 -1.16 0.00", "O -2.08 -0.19 -1.22 0.00", "O -0.57 2.04 1.98 0.04", "O -2.97 2.44 1.18 0.00", "O -2.51 -0.25 1.42 0.00", "O -0.09 2.72 -0.59 0.83", "O 2.63 -0.22 1.39 0.00", "O -2.50 2.41 -1.47 0.00", "O 2.62 -2.82 -1.48 0.00"]}, "spin_on_all_atoms_by_element": {"HSE06": {"Nb": 0.0, "O": 1.04, "Sc": -0.01, "Zr": -0.03}, "DD-PBE0": {"Nb": 0.0, "O": 1.04, "Sc": -0.01, "Zr": -0.03}, "r²SCAN": {"Nb": 0.0, "O": 1.05, "Sc": -0.01, "Zr": -0.04}, "PBEsol": {"Nb": 0.0, "O": 1.05, "Sc": -0.01, "Zr": -0.04}}, "isotopes": {"⁴⁵Sc": {"I": "7/2", "γ/2π_MHz/T": 10.359, "Q_barn": -0.22, "natural_abundance_percent": 100.0, "tests_on_radicals": {"with pure d spin": {"all_electron_a_in_HSE06_MHz": -230, "VASP's_error_percent": {"HSE06": 3, "r²SCAN": -24, "PBEsol": 4}}, "with s-like spin": {"all_electron_a_in_HSE06_MHz": 1569, "VASP's_error_percent": {"HSE06": -4, "r²SCAN": 1, "PBEsol": -4}}, "VASP's_error_in_b_in_HSE06_percent": 13}}, "⁹³Nb": {"I": "9/2", "γ/2π_MHz/T": 10.452, "Q_barn": -0.32, "natural_abundance_percent": 100.0, "tests_on_radicals": {"with pure d spin": {"all_electron_a_in_HSE06_MHz": -672, "VASP's_error_percent": {"HSE06": -18, "r²SCAN": -32, "PBEsol": -20}}}}, "¹⁷O": {"I": "5/2", "γ/2π_MHz/T": -5.774, "Q_barn": -0.0256, "natural_abundance_percent": 0.038, "tests_on_radicals": {"with s-like spin": {"all_electron_a_in_HSE06_MHz": -275, "VASP's_error_percent": {"HSE06": 3, "r²SCAN": 15, "PBEsol": 6}}, "with pure p spin": {"all_electron_a_in_HSE06_MHz": -58.8, "VASP's_error_percent": {"HSE06": 5, "r²SCAN": 69, "PBEsol": 19}}, "VASP's_error_in_b_in_HSE06_percent": 2}}, "⁹¹Zr": {"I": "5/2", "γ/2π_MHz/T": -3.975, "Q_barn": -0.176, "natural_abundance_percent": 11.22, "tests_on_radicals": {"with pure d spin": {"all_electron_a_in_HSE06_MHz": 241, "VASP's_error_percent": {"HSE06": 16, "r²SCAN": 58}}, "with s-like spin": {"all_electron_a_in_HSE06_MHz": -255, "VASP's_error_percent": {"HSE06": -12, "r²SCAN": -9, "PBEsol": -10}}, "VASP's_error_in_b_in_HSE06_percent": 0}}}, "about_the_shells": "No symmetry was imposed on the runs. The approximate point group has those of the crystal's operations that keep the nearby atoms within 0.07 Å (0.2 Å in a flexible network, if its bonds match), and the main spins and their couplings within 15%, in HSE06 or on a mesh if one was run. Spins and tensors are averaged over it, since the supercell and its k-point often have less symmetry than the defect. Where they split like nuclei by more than that, the group found is too low. A shell is the nuclei of one element that lie about as far from the defect's middle and whose principal values match within about 5% of the largest, by symmetry or by chance. Its values are their mean, and its place, neighbours and axis are those of one of them. Only the defect's own atoms, those with the most spin and the most strongly coupled are given, and none that lies nearly as close to the defect's image in the next cell. The values are for one frozen structure, whose spin can be gathered on fewer atoms than ESR finds. A real centre that hops or tunnels between like distortions shows their average, and one on another of the host's sites may differ.", "approximate_point_group": "C1", "shells": [{"nucleus": "⁴⁵Sc", "count": 1, "role": "the defect's own", "place_Å": "-1.48 1.23 0.23", "from_the_nearest_atom_with_the_most_spin_Å": 2.2, "neighbours": "7 O at 2.12 to 2.31 Å", "spin_on_each_atom": {"HSE06": -0.007, "DD-PBE0": -0.007, "r²SCAN": -0.009, "PBEsol": -0.007}, "spin_in_its_sphere_in_HSE06": {"s": -0.001, "p": -0.002, "d": -0.007}, "isotropic_a_MHz": {"HSE06": -12.2, "DD-PBE0": -11.7, "r²SCAN": -13.9, "PBEsol": -8.7}, "core's_part_of_a_in_HSE06_MHz": 1.06, "axial_b_MHz": {"HSE06": 0.6, "DD-PBE0": 0.58, "r²SCAN": 0.43, "PBEsol": 0.36}, "principal_values_in_HSE06_MHz": [-13.0, -12.6, -11.0], "axis_of_b_in_HSE06": "0.35 0.93 -0.14", "quadrupole_coupling_eQVzz/h_MHz": {"HSE06": 14.4, "DD-PBE0": 14.3, "r²SCAN": 13.9, "PBEsol": 13.0}, "η_in_HSE06": 0.2}, {"nucleus": "⁹³Nb", "count": 1, "role": "the defect's own", "place_Å": "1.48 -1.23 -0.23", "from_the_nearest_atom_with_the_most_spin_Å": 4.27, "neighbours": "7 O at 1.87 to 2.32 Å", "spin_on_each_atom": {"HSE06": 0.0, "DD-PBE0": -0.001, "r²SCAN": -0.001, "PBEsol": -0.001}, "isotropic_a_MHz": {"HSE06": 0.1, "DD-PBE0": 0.06, "r²SCAN": -0.14, "PBEsol": -1.11}, "core's_part_of_a_in_HSE06_MHz": 0.03, "axial_b_MHz": {"HSE06": -0.14, "DD-PBE0": -0.14, "r²SCAN": -0.12, "PBEsol": -0.09}, "principal_values_in_HSE06_MHz": [0.35, -0.18, 0.13], "axis_of_b_in_HSE06": "0.75 0.46 0.48", "quadrupole_coupling_eQVzz/h_MHz": {"HSE06": -60.8, "DD-PBE0": -60.4, "r²SCAN": -58.9, "PBEsol": -57.8}, "η_in_HSE06": 0.22}, {"nucleus": "¹⁷O", "count": 1, "role": "the one with the most spin in HSE06", "place_Å": "-0.09 2.72 -0.59", "neighbours": "2 Zr at 2.18 to 2.26 Å and 1 Sc at 2.20 Å", "spin_on_each_atom": {"HSE06": 0.834, "DD-PBE0": 0.807, "r²SCAN": 0.722, "PBEsol": 0.536}, "spin_in_its_sphere_in_HSE06": {"s": 0.012, "p": 0.664}, "isotropic_a_MHz": {"HSE06": -44.1, "DD-PBE0": -40.2, "r²SCAN": -83.9, "PBEsol": -19.3}, "core's_part_of_a_in_HSE06_MHz": 105, "axial_b_MHz": {"HSE06": -123, "DD-PBE0": -119, "r²SCAN": -108, "PBEsol": -77.8}, "principal_values_in_HSE06_MHz": [-290, 78.9, 78.2], "axis_of_b_in_HSE06": "-0.47 0.56 0.68", "quadrupole_coupling_eQVzz/h_MHz": {"HSE06": -14.6, "DD-PBE0": -14.1, "r²SCAN": -12.5, "PBEsol": -8.45}, "η_in_HSE06": 0.1}, {"nucleus": "¹⁷O", "count": 1, "place_Å": "0.23 2.01 -3.09", "from_the_nearest_atom_with_the_most_spin_Å": 2.61, "neighbours": "3 Zr at 2.06 to 2.23 Å", "spin_on_each_atom": {"HSE06": 0.08, "DD-PBE0": 0.088, "r²SCAN": 0.103, "PBEsol": 0.112}, "spin_in_its_sphere_in_HSE06": {"s": 0.003, "p": 0.073}, "isotropic_a_MHz": {"HSE06": -16.4, "DD-PBE0": -15.7, "r²SCAN": -20.7, "PBEsol": -10.2}, "core's_part_of_a_in_HSE06_MHz": 11.7, "axial_b_MHz": {"HSE06": -13.8, "DD-PBE0": -15.0, "r²SCAN": -17.1, "PBEsol": -17.3}, "principal_values_in_HSE06_MHz": [-44.0, -2.81, -2.26], "axis_of_b_in_HSE06": "-0.13 -0.06 0.99", "quadrupole_coupling_eQVzz/h_MHz": {"HSE06": -1.81, "DD-PBE0": -1.93, "r²SCAN": -2.07, "PBEsol": -2.03}, "η_in_HSE06": 0.69}, {"nucleus": "¹⁷O", "count": 1, "place_Å": "-0.57 2.04 1.98", "from_the_nearest_atom_with_the_most_spin_Å": 2.7, "neighbours": "2 Zr at 2.05 Å and 1 Sc at 2.14 Å", "spin_on_each_atom": {"HSE06": 0.043, "DD-PBE0": 0.05, "r²SCAN": 0.071, "PBEsol": 0.089}, "spin_in_its_sphere_in_HSE06": {"s": 0.001, "p": 0.039}, "isotropic_a_MHz": {"HSE06": -6.95, "DD-PBE0": -6.92, "r²SCAN": -11.5, "PBEsol": -5.77}, "core's_part_of_a_in_HSE06_MHz": 6.36, "axial_b_MHz": {"HSE06": -7.65, "DD-PBE0": -8.73, "r²SCAN": -11.8, "PBEsol": -13.7}, "principal_values_in_HSE06_MHz": [-22.2, 0.86, 0.55], "axis_of_b_in_HSE06": "-0.24 -0.54 0.81", "quadrupole_coupling_eQVzz/h_MHz": {"HSE06": 0.9, "DD-PBE0": 0.95, "r²SCAN": 1.15, "PBEsol": 1.23}, "η_in_HSE06": 0.49}, {"nucleus": "¹⁷O", "count": 1, "place_Å": "0.31 5.35 0.50", "from_the_nearest_atom_with_the_most_spin_Å": 2.87, "neighbours": "3 Zr at 2.04 to 2.18 Å", "spin_on_each_atom": {"HSE06": 0.032, "DD-PBE0": 0.035, "r²SCAN": 0.044, "PBEsol": 0.054}, "spin_in_its_sphere_in_HSE06": {"s": 0.001, "p": 0.029}, "isotropic_a_MHz": {"HSE06": -5.03, "DD-PBE0": -4.73, "r²SCAN": -7.12, "PBEsol": -3.06}, "core's_part_of_a_in_HSE06_MHz": 4.74, "axial_b_MHz": {"HSE06": -5.7, "DD-PBE0": -6.18, "r²SCAN": -7.51, "PBEsol": -8.55}, "principal_values_in_HSE06_MHz": [-16.4, 0.86, 0.48], "axis_of_b_in_HSE06": "0.46 0.89 0.01", "quadrupole_coupling_eQVzz/h_MHz": {"HSE06": -0.98, "DD-PBE0": -1.0, "r²SCAN": -1.07, "PBEsol": -1.03}, "η_in_HSE06": 0.56}, {"nucleus": "⁹¹Zr", "count": 1, "place_Å": "1.64 4.00 -0.24", "from_the_nearest_atom_with_the_most_spin_Å": 2.18, "neighbours": "7 O at 2.04 to 2.27 Å", "spin_on_each_atom": {"HSE06": -0.012, "DD-PBE0": -0.013, "r²SCAN": -0.014, "PBEsol": -0.011}, "spin_in_its_sphere_in_HSE06": {"s": -0.003, "p": -0.001, "d": -0.01}, "isotropic_a_MHz": {"HSE06": 10.6, "DD-PBE0": 9.73, "r²SCAN": 9.58, "PBEsol": 7.04}, "axial_b_MHz": {"HSE06": 0.5, "DD-PBE0": 0.44, "r²SCAN": 0.37, "PBEsol": 0.22}, "principal_values_in_HSE06_MHz": [11.6, 10.4, 9.8], "axis_of_b_in_HSE06": "0.68 0.73 0.12", "quadrupole_coupling_eQVzz/h_MHz": {"HSE06": 11.8, "DD-PBE0": 11.4, "r²SCAN": 10.2, "PBEsol": 8.7}, "η_in_HSE06": 0.95}, {"nucleus": "⁹¹Zr", "count": 1, "place_Å": "-1.00 3.55 -2.49", "from_the_nearest_atom_with_the_most_spin_Å": 2.26, "neighbours": "7 O at 2.06 to 2.26 Å", "spin_on_each_atom": {"HSE06": -0.013, "DD-PBE0": -0.013, "r²SCAN": -0.013, "PBEsol": -0.01}, "spin_in_its_sphere_in_HSE06": {"s": -0.002, "p": -0.001, "d": -0.01}, "isotropic_a_MHz": {"HSE06": 10.0, "DD-PBE0": 8.74, "r²SCAN": 8.78, "PBEsol": 7.01}, "axial_b_MHz": {"HSE06": 0.44, "DD-PBE0": 0.41, "r²SCAN": 0.37, "PBEsol": 0.24}, "principal_values_in_HSE06_MHz": [10.9, 9.93, 9.25], "axis_of_b_in_HSE06": "0.32 -0.62 0.72", "quadrupole_coupling_eQVzz/h_MHz": {"HSE06": -31.8, "DD-PBE0": -31.6, "r²SCAN": -31.0, "PBEsol": -30.4}, "η_in_HSE06": 0.63}], "agreement_between_methods": {"about": "Each is against HSE06. The overlap is 1 − Σ|s − s′|/Σ(|s| + |s′|) over all atoms, and is 1 where their spins are the same. The counts and the mean are over the shells above that have a principal value of 5 MHz or more in HSE06, and the mean is of the changes' sizes, in the principal value whose axis lies nearest to that of HSE06's largest. DD-PBE0 has nearly HSE06's share of exact exchange in this host, so their agreement is little test.", "DD-PBE0": {"overlap_of_the_atoms'_spins": 0.97, "shells_with_the_same_sign_of_a": "7 of 7", "same_strongest_shell": true, "mean_change_in_the_largest_principal_value_percent": 6}, "r²SCAN": {"overlap_of_the_atoms'_spins": 0.89, "shells_with_the_same_sign_of_a": "7 of 7", "same_strongest_shell": true, "mean_change_in_the_largest_principal_value_percent": 22}, "PBEsol": {"overlap_of_the_atoms'_spins": 0.71, "shells_with_the_same_sign_of_a": "7 of 7", "same_strongest_shell": true, "mean_change_in_the_largest_principal_value_percent": 30}}, "host_crystal": {"space_group": "P2_1/c", "primitive_cell_Å": ["5.1534 0.0000 -0.0098", "0.0000 5.2249 0.0000", "-0.8617 0.0000 5.2606"], "supercell_matrix": [[-1, -2, -1], [1, -2, 1], [-2, 1, 1]], "nearest_image_Å": 12.5}, "run_times": ["a rough start in PBEsol or PBEsol+U, an HSE06 relaxation, and the couplings in HSE06 and then in the three other methods, in VASP (144 atoms): 8,421 s on 16 vCPUs (AMD EPYC)."]}